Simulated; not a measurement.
{"formula": "Y2Zn2Ga3", "space_group": "Cmcm", "property": "electric field gradients and quadrupole couplings", "method": {"name": "r²SCAN", "program": "dft", "known_error": "In our tests on 74 crystals, 83 quadrupole couplings of various elements lay typically 10% from the measured ones, and within 25% four times in five, though small ones can be far off."}, "notes": ["The gradients are for atoms at rest. Vzz is the tensor's principal value of largest size. A coupling is the size of eQVzz/h, for the isotope's tabulated quadrupole moment Q (Stone, IAEA, INDC(NDS)-0833, 2021). A site's number counts its element's sites in the structure's order."], "caution": "Some of these results are doubtful; see the notes after them.", "values": {"sites": {"Y1": {"Vzz_1e21_V_per_m2": -3.76, "asymmetry": 0.26}, "Y2": {"Vzz_1e21_V_per_m2": 4.23, "asymmetry": 0.14}, "Zn": {"Vzz_1e21_V_per_m2": -2.83, "asymmetry": 0.51, "isotope": "67Zn", "quadrupole_coupling_size_MHz": 8.34, "highest_NQR_line_MHz": 2.39}, "Ga1": {"Vzz_1e21_V_per_m2": 4.95, "asymmetry": 0.25, "Vzz_axis": "along c", "isotope": "69Ga", "quadrupole_coupling_size_MHz": 20.5, "highest_NQR_line_MHz": 10.3}, "Ga2": {"Vzz_1e21_V_per_m2": 1.2, "asymmetry": 0.45, "Vzz_axis": "towards a neighbouring Zn", "isotope": "69Ga", "quadrupole_coupling_size_MHz": 4.94, "highest_NQR_line_MHz": 2.55}}}, "structure": {"cell": {"a": 4.269, "b": 18.465, "c": 6.873}, "sites": [["Y", "4c", 0, 0.0501, 0.25], ["Y", "4c", 0, 0.8425, 0.25], ["Zn", "8f", 0, 0.3151, 0.5635], ["Ga", "4c", 0, 0.2241, 0.25], ["Ga", "8f", 0, 0.44, 0.0718]], "relaxed_in": "r²SCAN", "starting_structure": "a calculated one from the Alexandria database"}, "ground_state": {"method": "r²SCAN", "program": "dft", "energy_above_hull_meV_per_atom": 7, "magnetic_order": "none"}, "notes_on_the_results": {"notes": ["By Löwdin's projections, Ga1's p orbital along the axis of Vzz holds 1.03 electrons, and the two across it 1.10 each on average; Ga2's p orbital along the axis of Vzz holds 0.93 electrons, and the two across it 0.88 each on average. These counts move charge from anions to cations, so they compare only between sites with like neighbours, and to about 0.03 electron. In our tests an imbalance of under 0.2 electron followed the gradient poorly.", "At Y1, Y2 and Zn, a coarser mesh of k-points may change the gradient by up to a quarter, or by 0.04 × 10²¹ V/m² where it is small."]}, "run_times": {"this_property": ["r²SCAN single point with electric field gradients, 2 runs (14 atoms): 14 s (360 k-points) and 25 s (750 k-points) on 16 vCPUs (AMD EPYC).", "r²SCAN single point (14 atoms, 360 k-points): 20 s on 16 vCPUs (AMD EPYC).", "Together these used 16 vCPU-minutes."]}}